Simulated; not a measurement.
{"formula": "CuNi2Se3", "space_group": "P2_1/m", "property": "altermagnetism and spin splitting", "method": {"name": "r²SCAN+rVV10", "program": "dft", "known_error": "Its classing of a given order agreed with a second analysis for all 137 antiferromagnets in our tests, so it is as sure as the calculated order and structure."}, "notes": ["The remaining notes are on the crystal's structure and ground state.", "Without a U, r²SCAN+rVV10 can turn an insulating sulfide or selenide with moments into a metal, as r²SCAN did GaV₄S₈ in our tests, though most such metals had no gap in HSE06 either."], "caution": "The crystal's structure or ground state is in some doubt; see the notes after the results.", "structure": {"cell": {"a": 6.735, "b": 3.466, "c": 9.32, "beta": 102.09}, "sites": [["Cu", "2e", 0.1053, 0.25, 0.0836], ["Ni", "2e", 0.5616, 0.25, 0.4242], ["Ni", "2e", 0.7132, 0.25, 0.7032], ["Se", "2e", 0.0707, 0.25, 0.8188], ["Se", "2e", 0.2201, 0.25, 0.4764], ["Se", "2e", 0.4595, 0.25, 0.1765]], "relaxed_in": "r²SCAN+rVV10", "starting_structure": "a calculated one from the Open Quantum Materials Database"}, "values": {"is_altermagnet": false, "largest_spin_moment_within_a_sphere_μB": 0.51}, "ground_state": {"method": "r²SCAN+rVV10", "program": "dft", "energy_above_hull_meV_per_atom": 129, "magnetic_order": "antiferromagnetic"}, "notes_on_the_results": {"notes": ["In the calculated order, spins are opposed in half of the Ni1–Ni1 pairs at 2.49 Å and in none of the Ni1–Ni2 pairs at 2.59 Å. An element's sites are numbered as they come in the structure. The real crystal's pattern can be another.", "It isn't an altermagnet, since a translation takes one spin's atoms to the other's, which makes the two spins' bands the same at every k-point. None of the orders that were searched is one.", "The remaining notes are on the crystal's structure and ground state.", "DFT often gives a metal weak moments that the real one lacks, so this one's may not be real."]}}